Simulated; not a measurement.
{"formula": "Rh3Bi2Se2", "space_group": "C2/m", "property": "vacancy", "of": {"defect": "Bi vacancy", "site": ["Bi", "4i", 0.4848, 0, 0.213], "charge": 0}, "method": {"name": "r²SCAN supercell, relaxed in a fixed cell", "program": "dft", "known_error": "In 25 pure metals the vacancy's energy was 0.3 eV from the measured one on average and up to 1.1 eV off; no alloy or metallic compound was checked, and of magnetic compounds only two oxides, whose O vacancies were 0.3 and 0.9 eV too high."}, "notes": ["It is in a supercell of 56 atoms that repeats every 11.5 Å.", "In the compound the chemical potential of Bi is at most its element's, and wherever it is lower, the vacancy costs less by as much.", "An element's sites are numbered in the order in which the structure lists them.", "The values leave out spin–orbit coupling."], "values": {"formation_energy_with_its_atom_put_in_its_element_eV": 1.61, "the_same_with_no_atom_moved_eV": 2.0, "element_as": "rhombohedral Bi (space group R-3m)", "change_of_net_moment_muB": 0.0}, "structure": {"cell": {"a": 11.469, "b": 8.406, "c": 8.357, "beta": 132.49}, "sites": [["Rh", "4e", 0.25, 0.25, 0], ["Rh", "4g", 0, 0.2376, 0], ["Rh", "4i", 0.255, 0, 0.7696], ["Bi", "4i", 0.0087, 0, 0.7617], ["Bi", "4i", 0.4848, 0, 0.213], ["Se", "8j", 0.2181, 0.2796, 0.683]], "relaxed_in": "r²SCAN", "starting_structure": "a calculated one from the Materials Cloud three-dimensional crystals database, as copied in the data set Massive Atomic Diversity"}, "ground_state": {"method": "r²SCAN", "program": "dft", "energy_above_hull_meV_per_atom": 41, "magnetic_order": "none"}, "notes_on_the_results": {"notes": ["Of the sites that DFT relaxed, the cheapest is Bi2.", "Relaxing moves the nearest atoms: 6 Rh by 0.16 to 0.31 Å outwards. The distances that shorten by 0.4 Å or more, to under 3.6 Å, are 2 Rh–Rh from 3.99 to 3.59 Å.", "The vacancy is set against the supercell relaxed without it, which lies 0.16 eV under the undistorted crystal. A learned potential (PET-OMat) gave DFT its first guesses, and found no other low minimum by pushing the atoms around this vacancy. From the undistorted crystal, DFT reached the same energy. Also relaxed: Bi1, 0.03 eV higher (its largest move is Rh's 0.32 Å)."]}, "run_times": {"this_property": ["The learned potential PET-OMat, relaxations of a supercell with a vacancy (55 atoms, 2 defect positions): 56 s on 16 vCPUs (Intel Xeon).", "r²SCAN relaxation in a fixed cell, 5 runs (16 k-points): from 53 s (56 atoms, 5 steps) to 2.4 min (55 atoms, 12 steps) on 16 vCPUs (AMD EPYC), summing to 7.3 min.", "r²SCAN single point, 14 runs: from 25 s (14 atoms, 500 k-points) to 3.0 min (56 atoms, 5×5×5 k-mesh) on 16 vCPUs (AMD EPYC), summing to 22 min.", "r²SCAN single point (14 atoms, 4×4×4 k-mesh): 20 s on 4 vCPUs (AMD EPYC).", "Together these used 8.1 vCPU-hours.", "Its runs, timed or not, include those on the perfect crystal, but not any shared ones behind its element's energy."]}}